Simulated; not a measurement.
{"series": "A molecule breaks one of a surface atom's bonds (the etchant: HF; the surface: amorphous Si₂N₂O with 1.7 NH₂, 3.4 OH and 3.4 NH per nm²; the site: 1; the bond: to *O (a back bond); the atom's end groups: F; the atom's bonds to the solid: 3)", "what_changes": "the proton's relay", "about": "These values are gathered from the members' own records, and the series may have further members that aren't given here. A pair of members is compared in the methods that have both. The methods disagree on it if two put it in opposite orders, each by more than any stated margin, and it's otherwise too close to tell if one is within that margin. Signs are counted likewise. A percentage is null where the mean size is within the margin. Agreement between methods doesn't show that they're right.", "quantities": [{"quantity": "the barrier from the lowest earlier minimum on the surface to the saddle, in eV", "methods_and_checks": ["Plane-wave PAW DFT on slabs in VASP 6.6.1, with no zero-point terms. A learned potential proposed the structures, r²SCAN+rVV10 converged them, and any other method is a single point on those. Where 17 saddles from the same search were set against experiments, mostly for small molecules on silicon and metals, r²SCAN+rVV10's energy from the gas was off by 0.38 eV on average (70% of their mean size), and too low in 16. Against seven measured activation energies of eliminations from silanes, halodisilanes and germanes in the gas, r²SCAN+rVV10 with zero-point terms was off by 0.18 eV on average (8%), and missed our mark on the changes between like reactions (0.28 eV off, or about 100% of their mean size). On those molecules ωB97M-V (7%) and CCSD(T) (5%) met our marks. The highest step of one atom's removal didn't predict the measured activation energies of eight whole etches of Si and SiO₂, and missed our mark. Three of those, all by halogens or their atoms, had a stage for which no path to a stable product was found, and the other five were off by 0.8 eV on average (about 80%). These checks, and any counts of repeated searches, are from calculations in our DFT code, another code. The quickest 26 of 28 steps that were searched afresh in both codes had the same sort of outcome, though in one a search found only a part of the path. Their r²SCAN+rVV10 barriers and other energies differed by a mean 0.018 eV (under 2%), and by at most 0.05 eV but for two reaction energies (0.13 and 0.28 eV), whose searches probably found different products. The other 2 weren't compared. RPBE has no dispersion term, so can put a state that dispersion binds, as it does a large adsorbed molecule, far too high. The methods' agreement is therefore also counted without it."], "members": [{"member": "HF", "note": "Other bonds changed too, so its value isn't this step's."}, {"member": "H₂O", "note": "Its own record lists a doubt. In its adsorbed complex a proton is shared or has passed to a base. Intermediate 2 lies 0.42 eV above intermediate 1. No path up to it was converged, so a higher saddle may lie there. A proton is held on the way by the surface's own N, so the surface helps this path as a base or a relay would. A neighbouring NH₂ holds one of the water's protons until the bond has parted, and the water then relays it. Before the bond parts the five-fold Si rearranges, to put the O opposite an F, by a move that wasn't followed. ", "r²SCAN+rVV10": 1.45, "HSE06-D3(BJ)": 1.58, "rev-vdW-DF2": 1.44, "RPBE": 1.6}, {"member": "NH₃", "note": "Its own record lists a doubt. In its adsorbed complex a proton is shared or has passed to a base.", "r²SCAN+rVV10": 1.12, "HSE06-D3(BJ)": 1.29, "rev-vdW-DF2": 1.15, "RPBE": 1.49}, {"member": "a group of the surface", "note": "Its own record lists a doubt.", "r²SCAN+rVV10": 1.77, "HSE06-D3(BJ)": 1.92, "rev-vdW-DF2": 1.59, "RPBE": 1.78}, {"member": "none", "note": "Its own record lists a doubt.", "r²SCAN+rVV10": 1.84, "HSE06-D3(BJ)": 1.95, "rev-vdW-DF2": 1.79, "RPBE": 1.94}], "agreement": {"margin": 0.03, "all methods but RPBE": {"on_each_member's_sign": {"agree": 4, "disagree": 0}, "on_each_pair's_order": {"agree": 5, "disagree": 0, "too_close_to_tell": 1}}, "all methods": {"on_each_member's_sign": {"agree": 4, "disagree": 0}, "on_each_pair's_order": {"agree": 5, "disagree": 0, "too_close_to_tell": 1}}, "HSE06-D3(BJ) against r²SCAN+rVV10": {"on_each_member's_sign": {"agree": 4, "disagree": 0}, "on_each_pair's_order": {"agree": 5, "disagree": 0, "too_close_to_tell": 1}, "mean_difference": 0.14, "mean_absolute_difference_as_percent_of_the_mean_size": 9.1, "mean_absolute_difference_in_changes_between_members_as_percent_of_their_mean_size": 8.1}, "rev-vdW-DF2 against r²SCAN+rVV10": {"on_each_member's_sign": {"agree": 4, "disagree": 0}, "on_each_pair's_order": {"agree": 6, "disagree": 0}, "mean_difference": -0.0525, "mean_absolute_difference_as_percent_of_the_mean_size": 4.4, "mean_absolute_difference_in_changes_between_members_as_percent_of_their_mean_size": 27.0}, "RPBE against r²SCAN+rVV10": {"on_each_member's_sign": {"agree": 4, "disagree": 0}, "on_each_pair's_order": {"agree": 6, "disagree": 0}, "mean_difference": 0.157, "mean_absolute_difference_as_percent_of_the_mean_size": 10.2, "mean_absolute_difference_in_changes_between_members_as_percent_of_their_mean_size": 45.6}}}, {"quantity": "the largest rise on the whole way from the reactants to the products, any desorption included, in eV", "methods_and_checks": ["Plane-wave PAW DFT on slabs in VASP 6.6.1, with no zero-point terms. A learned potential proposed the structures, r²SCAN+rVV10 converged them, and any other method is a single point on those. Where 17 saddles from the same search were set against experiments, mostly for small molecules on silicon and metals, r²SCAN+rVV10's energy from the gas was off by 0.38 eV on average (70% of their mean size), and too low in 16. Against seven measured activation energies of eliminations from silanes, halodisilanes and germanes in the gas, r²SCAN+rVV10 with zero-point terms was off by 0.18 eV on average (8%), and missed our mark on the changes between like reactions (0.28 eV off, or about 100% of their mean size). On those molecules ωB97M-V (7%) and CCSD(T) (5%) met our marks. The highest step of one atom's removal didn't predict the measured activation energies of eight whole etches of Si and SiO₂, and missed our mark. Three of those, all by halogens or their atoms, had a stage for which no path to a stable product was found, and the other five were off by 0.8 eV on average (about 80%). These checks, and any counts of repeated searches, are from calculations in our DFT code, another code. The quickest 26 of 28 steps that were searched afresh in both codes had the same sort of outcome, though in one a search found only a part of the path. Their r²SCAN+rVV10 barriers and other energies differed by a mean 0.018 eV (under 2%), and by at most 0.05 eV but for two reaction energies (0.13 and 0.28 eV), whose searches probably found different products. The other 2 weren't compared. RPBE has no dispersion term, so can put a state that dispersion binds, as it does a large adsorbed molecule, far too high. The methods' agreement is therefore also counted without it."], "members": [{"member": "HF", "note": "Other bonds changed too, so its value isn't this step's."}, {"member": "H₂O", "note": "Its own record lists a doubt. In its adsorbed complex a proton is shared or has passed to a base. A proton is held on the way by the surface's own N, so the surface helps this path as a base or a relay would. A neighbouring NH₂ holds one of the water's protons until the bond has parted, and the water then relays it. Before the bond parts the five-fold Si rearranges, to put the O opposite an F, by a move that wasn't followed. ", "r²SCAN+rVV10": 1.45, "HSE06-D3(BJ)": 1.58, "rev-vdW-DF2": 1.44, "RPBE": 1.6}, {"member": "NH₃", "note": "Its own record lists a doubt. In its adsorbed complex a proton is shared or has passed to a base.", "r²SCAN+rVV10": 1.12, "HSE06-D3(BJ)": 1.29, "rev-vdW-DF2": 1.15, "RPBE": 1.49}, {"member": "a group of the surface", "note": "Its own record lists a doubt.", "r²SCAN+rVV10": 1.77, "HSE06-D3(BJ)": 1.92, "rev-vdW-DF2": 1.59, "RPBE": 1.78}, {"member": "none", "note": "Its own record lists a doubt.", "r²SCAN+rVV10": 1.84, "HSE06-D3(BJ)": 1.95, "rev-vdW-DF2": 1.79, "RPBE": 1.94}], "agreement": {"margin": 0.03, "all methods but RPBE": {"on_each_member's_sign": {"agree": 4, "disagree": 0}, "on_each_pair's_order": {"agree": 5, "disagree": 0, "too_close_to_tell": 1}}, "all methods": {"on_each_member's_sign": {"agree": 4, "disagree": 0}, "on_each_pair's_order": {"agree": 5, "disagree": 0, "too_close_to_tell": 1}}, "HSE06-D3(BJ) against r²SCAN+rVV10": {"on_each_member's_sign": {"agree": 4, "disagree": 0}, "on_each_pair's_order": {"agree": 5, "disagree": 0, "too_close_to_tell": 1}, "mean_difference": 0.14, "mean_absolute_difference_as_percent_of_the_mean_size": 9.1, "mean_absolute_difference_in_changes_between_members_as_percent_of_their_mean_size": 8.1}, "rev-vdW-DF2 against r²SCAN+rVV10": {"on_each_member's_sign": {"agree": 4, "disagree": 0}, "on_each_pair's_order": {"agree": 6, "disagree": 0}, "mean_difference": -0.0525, "mean_absolute_difference_as_percent_of_the_mean_size": 4.4, "mean_absolute_difference_in_changes_between_members_as_percent_of_their_mean_size": 27.0}, "RPBE against r²SCAN+rVV10": {"on_each_member's_sign": {"agree": 4, "disagree": 0}, "on_each_pair's_order": {"agree": 6, "disagree": 0}, "mean_difference": 0.157, "mean_absolute_difference_as_percent_of_the_mean_size": 10.2, "mean_absolute_difference_in_changes_between_members_as_percent_of_their_mean_size": 45.6}}}, {"quantity": "the saddle's energy from the gas, in eV", "methods_and_checks": ["Plane-wave PAW DFT on slabs in VASP 6.6.1, with no zero-point terms. A learned potential proposed the structures, r²SCAN+rVV10 converged them, and any other method is a single point on those. Where 17 saddles from the same search were set against experiments, mostly for small molecules on silicon and metals, r²SCAN+rVV10's energy from the gas was off by 0.38 eV on average (70% of their mean size), and too low in 16. Against seven measured activation energies of eliminations from silanes, halodisilanes and germanes in the gas, r²SCAN+rVV10 with zero-point terms was off by 0.18 eV on average (8%), and missed our mark on the changes between like reactions (0.28 eV off, or about 100% of their mean size). On those molecules ωB97M-V (7%) and CCSD(T) (5%) met our marks. The highest step of one atom's removal didn't predict the measured activation energies of eight whole etches of Si and SiO₂, and missed our mark. Three of those, all by halogens or their atoms, had a stage for which no path to a stable product was found, and the other five were off by 0.8 eV on average (about 80%). These checks, and any counts of repeated searches, are from calculations in our DFT code, another code. The quickest 26 of 28 steps that were searched afresh in both codes had the same sort of outcome, though in one a search found only a part of the path. Their r²SCAN+rVV10 barriers and other energies differed by a mean 0.018 eV (under 2%), and by at most 0.05 eV but for two reaction energies (0.13 and 0.28 eV), whose searches probably found different products. The other 2 weren't compared. RPBE has no dispersion term, so can put a state that dispersion binds, as it does a large adsorbed molecule, far too high. The methods' agreement is therefore also counted without it."], "members": [{"member": "HF", "note": "Other bonds changed too, so its value isn't this step's."}, {"member": "H₂O", "note": "Its own record lists a doubt. In its adsorbed complex a proton is shared or has passed to a base. A proton is held on the way by the surface's own N, so the surface helps this path as a base or a relay would. A neighbouring NH₂ holds one of the water's protons until the bond has parted, and the water then relays it. Before the bond parts the five-fold Si rearranges, to put the O opposite an F, by a move that wasn't followed. ", "r²SCAN+rVV10": -0.23, "HSE06-D3(BJ)": 0.09, "rev-vdW-DF2": -0.14, "RPBE": 0.82}, {"member": "NH₃", "note": "Its own record lists a doubt. In its adsorbed complex a proton is shared or has passed to a base.", "r²SCAN+rVV10": -0.52, "HSE06-D3(BJ)": -0.25, "rev-vdW-DF2": -0.43, "RPBE": 0.65}, {"member": "a group of the surface", "note": "Its own record lists a doubt.", "r²SCAN+rVV10": 0.78, "HSE06-D3(BJ)": 1.01, "rev-vdW-DF2": 0.67, "RPBE": 1.21}, {"member": "none", "note": "Its own record lists a doubt.", "r²SCAN+rVV10": 0.85, "HSE06-D3(BJ)": 1.04, "rev-vdW-DF2": 0.86, "RPBE": 1.37}], "agreement": {"margin": 0.03, "all methods but RPBE": {"on_each_member's_sign": {"agree": 3, "disagree": 1}, "on_each_pair's_order": {"agree": 5, "disagree": 0, "too_close_to_tell": 1}}, "all methods": {"on_each_member's_sign": {"agree": 2, "disagree": 2}, "on_each_pair's_order": {"agree": 5, "disagree": 0, "too_close_to_tell": 1}}, "HSE06-D3(BJ) against r²SCAN+rVV10": {"on_each_member's_sign": {"agree": 3, "disagree": 1}, "on_each_pair's_order": {"agree": 5, "disagree": 0, "too_close_to_tell": 1}, "mean_difference": 0.253, "mean_absolute_difference_as_percent_of_the_mean_size": 42.4, "mean_absolute_difference_in_changes_between_members_as_percent_of_their_mean_size": 8.4}, "rev-vdW-DF2 against r²SCAN+rVV10": {"on_each_member's_sign": {"agree": 4, "disagree": 0}, "on_each_pair's_order": {"agree": 6, "disagree": 0}, "mean_difference": 0.02, "mean_absolute_difference_as_percent_of_the_mean_size": 12.6, "mean_absolute_difference_in_changes_between_members_as_percent_of_their_mean_size": 13.3}, "RPBE against r²SCAN+rVV10": {"on_each_member's_sign": {"agree": 2, "disagree": 2}, "on_each_pair's_order": {"agree": 6, "disagree": 0}, "mean_difference": 0.792, "mean_absolute_difference_as_percent_of_the_mean_size": 133.2, "mean_absolute_difference_in_changes_between_members_as_percent_of_their_mean_size": 53.7}}}, {"quantity": "the adsorption energy, in eV", "methods_and_checks": ["Plane-wave PAW DFT on slabs in VASP 6.6.1, with no zero-point terms. A learned potential proposed the structures, r²SCAN+rVV10 converged them, and any other method is a single point on those. Where 17 saddles from the same search were set against experiments, mostly for small molecules on silicon and metals, r²SCAN+rVV10's energy from the gas was off by 0.38 eV on average (70% of their mean size), and too low in 16. Against seven measured activation energies of eliminations from silanes, halodisilanes and germanes in the gas, r²SCAN+rVV10 with zero-point terms was off by 0.18 eV on average (8%), and missed our mark on the changes between like reactions (0.28 eV off, or about 100% of their mean size). On those molecules ωB97M-V (7%) and CCSD(T) (5%) met our marks. The highest step of one atom's removal didn't predict the measured activation energies of eight whole etches of Si and SiO₂, and missed our mark. Three of those, all by halogens or their atoms, had a stage for which no path to a stable product was found, and the other five were off by 0.8 eV on average (about 80%). These checks, and any counts of repeated searches, are from calculations in our DFT code, another code. The quickest 26 of 28 steps that were searched afresh in both codes had the same sort of outcome, though in one a search found only a part of the path. Their r²SCAN+rVV10 barriers and other energies differed by a mean 0.018 eV (under 2%), and by at most 0.05 eV but for two reaction energies (0.13 and 0.28 eV), whose searches probably found different products. The other 2 weren't compared. RPBE has no dispersion term, so can put a state that dispersion binds, as it does a large adsorbed molecule, far too high. The methods' agreement is therefore also counted without it."], "members": [{"member": "HF", "note": "Its own record lists a doubt.", "r²SCAN+rVV10": -1.78, "HSE06-D3(BJ)": -1.61, "rev-vdW-DF2": -1.69, "RPBE": -1.01}, {"member": "H₂O", "note": "Its own record lists a doubt. In its adsorbed complex a proton is shared or has passed to a base.", "r²SCAN+rVV10": -1.68, "HSE06-D3(BJ)": -1.49, "rev-vdW-DF2": -1.58, "RPBE": -0.78}, {"member": "NH₃", "note": "Its own record lists a doubt. In its adsorbed complex a proton is shared or has passed to a base.", "r²SCAN+rVV10": -1.63, "HSE06-D3(BJ)": -1.54, "rev-vdW-DF2": -1.57, "RPBE": -0.84}, {"member": "a group of the surface", "note": "Its own record lists a doubt.", "r²SCAN+rVV10": -0.99, "HSE06-D3(BJ)": -0.91, "rev-vdW-DF2": -0.93, "RPBE": -0.57}, {"member": "none", "note": "Its own record lists a doubt.", "r²SCAN+rVV10": -0.99, "HSE06-D3(BJ)": -0.91, "rev-vdW-DF2": -0.93, "RPBE": -0.57}], "agreement": {"margin": 0.03, "all methods but RPBE": {"on_each_member's_sign": {"agree": 5, "disagree": 0}, "on_each_pair's_order": {"agree": 8, "disagree": 1, "too_close_to_tell": 1}}, "all methods": {"on_each_member's_sign": {"agree": 5, "disagree": 0}, "on_each_pair's_order": {"agree": 8, "disagree": 1, "too_close_to_tell": 1}}, "HSE06-D3(BJ) against r²SCAN+rVV10": {"on_each_member's_sign": {"agree": 5, "disagree": 0}, "on_each_pair's_order": {"agree": 8, "disagree": 1, "too_close_to_tell": 1}, "mean_difference": 0.122, "mean_absolute_difference_as_percent_of_the_mean_size": 8.6, "mean_absolute_difference_in_changes_between_members_as_percent_of_their_mean_size": 13.7}, "rev-vdW-DF2 against r²SCAN+rVV10": {"on_each_member's_sign": {"agree": 5, "disagree": 0}, "on_each_pair's_order": {"agree": 8, "disagree": 0, "too_close_to_tell": 2}, "mean_difference": 0.074, "mean_absolute_difference_as_percent_of_the_mean_size": 5.2, "mean_absolute_difference_in_changes_between_members_as_percent_of_their_mean_size": 4.8}, "RPBE against r²SCAN+rVV10": {"on_each_member's_sign": {"agree": 5, "disagree": 0}, "on_each_pair's_order": {"agree": 8, "disagree": 1, "too_close_to_tell": 1}, "mean_difference": 0.66, "mean_absolute_difference_as_percent_of_the_mean_size": 46.7, "mean_absolute_difference_in_changes_between_members_as_percent_of_their_mean_size": 58.6}}}, {"quantity": "the reaction energy, in eV", "methods_and_checks": ["Plane-wave PAW DFT on slabs in VASP 6.6.1, with no zero-point terms. A learned potential proposed the structures, r²SCAN+rVV10 converged them, and any other method is a single point on those. Where 17 saddles from the same search were set against experiments, mostly for small molecules on silicon and metals, r²SCAN+rVV10's energy from the gas was off by 0.38 eV on average (70% of their mean size), and too low in 16. Against seven measured activation energies of eliminations from silanes, halodisilanes and germanes in the gas, r²SCAN+rVV10 with zero-point terms was off by 0.18 eV on average (8%), and missed our mark on the changes between like reactions (0.28 eV off, or about 100% of their mean size). On those molecules ωB97M-V (7%) and CCSD(T) (5%) met our marks. The highest step of one atom's removal didn't predict the measured activation energies of eight whole etches of Si and SiO₂, and missed our mark. Three of those, all by halogens or their atoms, had a stage for which no path to a stable product was found, and the other five were off by 0.8 eV on average (about 80%). These checks, and any counts of repeated searches, are from calculations in our DFT code, another code. The quickest 26 of 28 steps that were searched afresh in both codes had the same sort of outcome, though in one a search found only a part of the path. Their r²SCAN+rVV10 barriers and other energies differed by a mean 0.018 eV (under 2%), and by at most 0.05 eV but for two reaction energies (0.13 and 0.28 eV), whose searches probably found different products. The other 2 weren't compared. RPBE has no dispersion term, so can put a state that dispersion binds, as it does a large adsorbed molecule, far too high. The methods' agreement is therefore also counted without it. A relay comes back unchanged, so it can't change this energy. Any differences here only show which forms of the surface and the product each case's search found."], "members": [{"member": "HF", "note": "Its own record lists a doubt. It's to the lowest product found. The path's own is -0.73 eV in r²SCAN+rVV10.", "r²SCAN+rVV10": -0.85, "HSE06-D3(BJ)": -0.71, "rev-vdW-DF2": -0.74, "RPBE": -0.55}, {"member": "H₂O", "note": "Its own record lists a doubt. In its adsorbed complex a proton is shared or has passed to a base.", "r²SCAN+rVV10": -0.85, "HSE06-D3(BJ)": -0.71, "rev-vdW-DF2": -0.74, "RPBE": -0.53}, {"member": "NH₃", "note": "Its own record lists a doubt. In its adsorbed complex a proton is shared or has passed to a base.", "r²SCAN+rVV10": -0.84, "HSE06-D3(BJ)": -0.7, "rev-vdW-DF2": -0.74, "RPBE": -0.53}, {"member": "a group of the surface", "note": "Its own record lists a doubt. It's to the lowest product found. The path's own is -0.76 eV in r²SCAN+rVV10.", "r²SCAN+rVV10": -0.85, "HSE06-D3(BJ)": -0.71, "rev-vdW-DF2": -0.74, "RPBE": -0.55}, {"member": "none", "note": "Its own record lists a doubt. It's to the lowest product found. The path's own is -0.76 eV in r²SCAN+rVV10.", "r²SCAN+rVV10": -0.85, "HSE06-D3(BJ)": -0.71, "rev-vdW-DF2": -0.74, "RPBE": -0.55}], "agreement": {"margin": 0.03, "all methods but RPBE": {"on_each_member's_sign": {"agree": 5, "disagree": 0}, "on_each_pair's_order": {"agree": 0, "disagree": 0, "too_close_to_tell": 10}}, "all methods": {"on_each_member's_sign": {"agree": 5, "disagree": 0}, "on_each_pair's_order": {"agree": 0, "disagree": 0, "too_close_to_tell": 10}}, "HSE06-D3(BJ) against r²SCAN+rVV10": {"on_each_member's_sign": {"agree": 5, "disagree": 0}, "on_each_pair's_order": {"agree": 0, "disagree": 0, "too_close_to_tell": 10}, "mean_difference": 0.14, "mean_absolute_difference_as_percent_of_the_mean_size": 16.5, "mean_absolute_difference_in_changes_between_members_as_percent_of_their_mean_size": null}, "rev-vdW-DF2 against r²SCAN+rVV10": {"on_each_member's_sign": {"agree": 5, "disagree": 0}, "on_each_pair's_order": {"agree": 0, "disagree": 0, "too_close_to_tell": 10}, "mean_difference": 0.108, "mean_absolute_difference_as_percent_of_the_mean_size": 12.7, "mean_absolute_difference_in_changes_between_members_as_percent_of_their_mean_size": null}, "RPBE against r²SCAN+rVV10": {"on_each_member's_sign": {"agree": 5, "disagree": 0}, "on_each_pair's_order": {"agree": 0, "disagree": 0, "too_close_to_tell": 10}, "mean_difference": 0.306, "mean_absolute_difference_as_percent_of_the_mean_size": 36.1, "mean_absolute_difference_in_changes_between_members_as_percent_of_their_mean_size": null}}}]}